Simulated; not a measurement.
{"formula": "HfMnPt2", "space_group": "P4/mmm", "property": "orbital make-up of the electronic states", "method": {"name": "r²SCAN, with Löwdin's projections of the states", "program": "our DFT code", "known_error": "In our tests on 61 crystals, our DFT code and VASP agreed within 0.05 eV on a centre and 1 point on a share nine times in ten, but another choice of orbitals often changes a share by 10 to 60% of itself, and typically moves a centre by 0.1 eV, or by 0.3 for an early metal's d and 0.7 for a metal's p."}, "notes": ["Our DFT code projects the states on free atoms' orbitals, made orthogonal by Löwdin's method, and our own script averages over energy, so counts and shares are approximate.", "A shell's centre is the mean energy of the middle 80% of its filled states, over all its element's atoms, and its marks are the means around their 10% and 90% points. Its count includes its share of the bonds, so a formally empty shell has one too.", "Energies are from the Fermi level, and states are counted down to −12 eV, or −17 for Hf 5d. A shell may have gaps between its marks, so its centre is a mean and needn't be a level. Weight in a distant band can pull a mark far out, and the centre too.", "Densities of states are of both spins, and are converged to about 5%, except beside narrow peaks and in dips. Those at the Fermi level are averaged over about 0.1 eV, so beside a steep edge they take in its tail.", "The rest of the states lies in shells that aren't named, such as most elements' outer s, or in no orbital, as between the atoms. Most metals' empty p shells aren't projected on, so their neighbours' counts and shares take in part of that weight.", "These states are calculated without spin–orbit coupling, which would split Hf 5d and Pt 5d.", "The remaining notes are on the crystal's structure and ground state.", "r²SCAN can give a metal moments that are too large, or that the real one lacks, and can choose the wrong order."], "caution": "The crystal's structure or ground state is in some doubt; see the notes after the results.", "structure": {"cell": {"a": 4.09, "c": 3.853}, "sites": [["Hf", "1a", 0, 0, 0], ["Mn", "1c", 0.5, 0.5, 0], ["Pt", "2e", 0, 0.5, 0.5]], "relaxed_in": "r²SCAN", "starting_structure": "a calculated one from the Alexandria database"}, "values": {"filled_shells": {"Hf 5d": {"electrons_per_atom": 3.0, "centre_eV": -3.82, "lower_mark_eV": -6.4, "upper_mark_eV": -0.6}, "Mn 3d": {"electrons_per_atom": 5.6, "centre_eV": -3.12, "lower_mark_eV": -5.3, "upper_mark_eV": -1.1}, "Pt 5d": {"electrons_per_atom": 8.9, "centre_eV": -4.32, "lower_mark_eV": -6.1, "upper_mark_eV": -2.3}}, "states_at_the_fermi_level_per_eV_per_atom": 0.32, "mean_states_per_eV_per_atom_in_ranges_from_the_fermi_level": {"−1.5 to 0 eV": 0.42, "−0.3 to 0 eV": 0.44, "0 to 0.3 eV": 0.45, "0 to 1.5 eV": 0.81}, "shares_at_the_fermi_level_percent": {"Hf 5d": 31, "Mn 3d": 29, "Pt 5d": 23, "the rest": 17}, "states_at_the_fermi_level_per_eV_per_atom_of_its_element": {"Hf 5d": 0.4, "Mn 3d": 0.37, "Pt 5d": 0.15}}, "ground_state": {"method": "r²SCAN", "program": "our DFT code", "energy_above_hull_meV_per_atom": 93, "magnetic_order": "antiferromagnetic"}, "notes_on_the_results": {"notes": ["Within 1.5 eV of the Fermi level the density of states, per eV and atom and averaged over about 0.1 eV, is highest (1.00) at +0.75 eV. Within 1.5 eV of the Fermi level it is lowest (0.27) at −1.15 eV.", "The remaining notes are on the crystal's structure and ground state.", "Against the structure on which the magnetic orders were first compared, the lowest one's relaxation strains the crystal by up to 1.8%."]}, "run_times": {"this_property": ["Our DFT code, r²SCAN single point with density of states (8 atoms, 405 k-points, 2,304-point k-mesh for the density of states, spin-polarised): 22 s on 16 vCPUs (AMD EPYC)."]}}